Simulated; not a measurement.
{"formula": "LaAgW2O8", "space_group": "C2/m", "property": "band gap under pressure", "method": {"name": "r²SCAN, from cells of slightly less and more volume with the shape and atoms relaxed, at 0 K", "program": "dft", "known_error": "In our tests of r²SCAN on nine mostly stiff crystals without moments, the gap's dE/d ln V was on average 1.0 eV from the measured one and its dE/dP 7 meV per GPa, though a soft crystal's error per GPa can be many times that."}, "notes": ["The slopes leave out spin–orbit coupling, which can change them.", "The remaining notes are on the crystal's structure and ground state.", "r²SCAN puts Cu's and Ag's filled d levels too high, so such a compound's gap is typically 0.8 to 1.5 eV too narrow, and can close."], "caution": "Some of these results are doubtful; see the notes after them.", "structure": {"cell": {"a": 10.297, "b": 11.145, "c": 7.402, "beta": 128.67}, "sites": [["Ag", "4i", 0.197, 0, 0.5143], ["La", "4g", 0, 0.1983, 0], ["W", "4h", 0, 0.3389, 0.5], ["W", "4i", 0.2892, 0, 0.0262], ["O", "4i", 0.0609, 0, 0.8595], ["O", "4i", 0.4817, 0, 0.6635], ["O", "8j", 0.0516, 0.2416, 0.3652], ["O", "8j", 0.1799, 0.3765, 0.095], ["O", "8j", 0.2204, 0.3799, 0.756]], "relaxed_in": "r²SCAN", "starting_structure": "a guess, made by putting other elements into another crystal's structure, and relaxing or resizing it with learned potentials"}, "values": {"gap_slope_with_pressure_meV_per_GPa": null, "gap_slope_with_log_volume_eV": null, "least_direct_gap_slope_with_log_volume_eV": null, "hydrostatic_bulk_modulus_GPa": 93.8}, "ground_state": {"method": "r²SCAN", "program": "dft", "energy_above_hull_meV_per_atom": 0, "band_gap_eV": 3.25, "band_gap_with_spin_orbit_eV": 3.18, "magnetic_order": "none"}, "notes_on_the_results": {"notes": ["With 2% less and more volume (steps of 0.02 in ln V), and the shape and atoms relaxed, the pressure changes by +1.97 and −1.78 GPa, which is a bulk modulus of 93.8 GPa. Each 1% of volume changes a by 0.32%, b by 0.46% and c by 0.35%, and the angles too.", "The r²SCAN gap changes by −18 meV when squeezed and by +8 meV when stretched. Those make no single slope. The squeezed side alone gives a dE/d ln V of 0.91 eV and the stretched side 0.41, and neither counts as a result.", "The least direct gap changes by −1 meV when squeezed and by −8 meV when stretched. Those make no single slope. The squeezed side alone gives a dE/d ln V of 0.06 eV and the stretched side −0.38, and neither counts as a result.", "Its elastic constants didn't settle whether the structure is mechanically stable, and these results are for it with its symmetry kept."]}, "run_times": {"this_property": ["r²SCAN relaxation in a fixed cell, 9 runs (24 atoms, 5×5×5 k-mesh): from 32 s (3 steps) to 1.7 min (6 steps) on 16 vCPUs (Intel Xeon), summing to 8.7 min.", "r²SCAN single point with band energies, 3 runs (24 atoms, 3×3×3 k-mesh, bands at 50 k-points): 13 to 22 s each on 16 vCPUs (Intel Xeon), summing to 50 s.", "Together these used 2.5 vCPU-hours."]}}